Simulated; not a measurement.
{"property": "formation energy and charge levels of a defect in a 2D semiconductor or insulator", "host": "monolayer PtSe₂ (1T)", "formula": "PtSe2", "defect": "the atoms of CO on a site of Se", "symbol": "CO_Se", "series": ["Groups on a site of Se, in monolayer PtSe₂, with what is put in changing", "Monolayers with CO on the site of an anion, with the host changing"], "method": "Plane-wave PAW DFT in our DFT code, on a free-standing monolayer that repeats only in its plane, with no symmetry and no vibrations. r²SCAN+rVV10 made 87 rough relaxations in a cell of 36 sites at one k-point, from different sites, remade bonds, random moves and net spins, and from the lowest neutral shapes among 120 relaxations in the learned potential PET-MAD and in another. r²SCAN+rVV10 relaxed the lowest few at each charge in the main cell of 75 sites at Γ, and HSE06, which has no dispersion here, relaxed the lowest few of those, and each charge's shape at the next. r²SCAN+rVV10 also tried HSE06's lowest. rev-vdW-DF2 relaxed only r²SCAN+rVV10's lowest, or failing that HSE06's. Each of these three functionals has its own lattice, which is held. Forces were brought under 0.025 eV/Å. The charges from −2 to +2 were tried. The screened hybrid is a single point on HSE06's structure. It is r²SCAN with a share of exact exchange that follows the sheet's calculated screening, from 6% at short range to 100% at long range. Spin–orbit coupling is only in the values that name it, which are single points with any moment along the normal. Each listed charge's lowest state in the main cell was tested by our DFT code's search for lower electronic states. A charged cell is corrected to a lone defect by our own form of the dielectric-slab correction (after Komsa and others, Phys. Rev. X 4, 031044), with r²SCAN+rVV10's static polarisabilities and the far atoms' potentials. The large cell has 192 sites. VASP 6.6.1 repeated r²SCAN+rVV10's structures as single points.", "lab_check_and_known_error": "This kind missed its lab check for levels, sites and ionisation energies, and passed it for the type of doping. The levels were measured by tunnelling in Mo and W dichalcogenides on substrates, while these sheets are free, and are themselves uncertain by 0.1 to 0.35 eV. With spin–orbit shifts added, HSE06's one-electron levels missed 21 measured depths by 0.30 eV on average (14% of the gap, against a mark of 10%), mostly by being shallower, and ordered 87% of clearly different pairs rightly. Its charge transition levels missed 12 by 0.29 eV (15%), the screened hybrid's by 0.27 (14%), and both ordered only 55% rightly. HSE06 had the measured type of doping in 24 of 26 cases, and the site, shape or spin in 10 of 14, some of them measured on thicker crystals, and two hosts' ionisation energies missed by 3% on average. Before doubtful measurements were set aside those were 25 of 29, 10 of 15 and, for three hosts, 6%. No formation energy was checked against a measurement. In r²SCAN+rVV10, and mostly in Mo and W dichalcogenides, a cell about twice as large moved formation energies and levels by 0.02 eV on average (under 1% of the mean energy or gap), though a shallow carrier's can move by 0.2. In that functional VASP repeated 49 formation energies to 0.02 eV on average (0.7% of their mean size), and 99 levels to under 0.01 eV (0.3% of the gap). In 59 cases from across this kind, a search with three times the starts found an HSE06 state that was over 0.1 eV lower (4% of a typical gap) at 10 of 195 charges, by up to 0.85 eV, though at none in a Mo or W dichalcogenide.", "definitions": "A defect counts as named while its guests stay near their sites and no other atom leaves its own by most of a bond. Other defects of the same atoms, such as swaps, weren't searched in full. Charge transition levels are thermodynamic, between the lowest shapes and spins found at each charge, and include the weakly screened energy of charging a sheet in vacuum. Of the band gaps, only the screened hybrid's and G₀W₀'s have that energy too, so a level just beyond another method's edge (a negative depth) can be inside a free sheet's gap. The screened hybrid's depths can be a few tenths of an eV too large, as its gap is mostly wider than G₀W₀'s and lacks spin–orbit coupling. A substrate or a dielectric would narrow the gap, and make donors and acceptors shallower. A carrier spreads over the cell if its mean weight on the outer half of the atoms is over 60% of that on all. A charge that is only such a carrier isn't counted, and a method that doesn't hold a charge has no value for its levels. A defect that is positive at mid-gap acts as a donor, and one that is negative as an acceptor, while a neutral one may still be a deep trap. There two charges are given where a level lies within 0.1 eV, and a neutral defect's spread carrier counts as given up. The screening length is 2π times the in-plane polarisability. One-electron levels are Kohn–Sham eigenvalues above that method's valence band, aligned by the far atoms with no charge correction. They're among the ten bands on either side of the last filled one, less those that spread over the cell. Without spin or spin–orbit coupling each holds two electrons. HSE06's solid reservoirs have r²SCAN+rVV10's cells, which are scaled to its own minimum unless they hold layers, chains or molecules. In a limit that is rich in one of the host's elements, the monolayer sets the other's, and no further compound is considered. A method in which the monolayer is unstable against its elements has no such limits. Heights count from the bent sheet, and nearest atoms are in Å from the defect's middle, with z along the normal. Moments are Hirshfeld's. A small v is a vacancy.", "notes": ["HSE06 suits metals poorly, so its formation energies that rest on metallic Pt are less sure, though the levels don't rest on that. In HSE06, r²SCAN+rVV10 and rev-vdW-DF2 that metal has a cohesion of about 4.9, 6.1 and 5.9 eV an atom.", "CO_Se(+2) fits the model of its charge poorly, so its correction is less sure.", "In HSE06 the level to the charge -2 lies well inside the conduction band, and isn't listed."], "host_values": {"lattice_constants_Å": {"HSE06": [3.692], "r²SCAN+rVV10": [3.684], "rev-vdW-DF2": [3.719]}, "bonds_in_HSE06_Å": {"Pt–Se": [2.5]}, "band_gap_eV": {"HSE06": 1.98, "screened hybrid": 2.47, "r²SCAN+rVV10": 1.57, "rev-vdW-DF2": 1.3, "r²SCAN+rVV10 with spin–orbit coupling": 1.4, "G₀W₀ from r²SCAN, on HSE06's structure": 2.35}, "valence_band_from_the_vacuum_eV": {"HSE06": -6.13, "screened hybrid": -6.44, "r²SCAN+rVV10": -5.95, "rev-vdW-DF2": -5.86, "r²SCAN+rVV10 with spin–orbit coupling": -5.75}, "static_screening_length_in_r²SCAN+rVV10_Å": 45.9, "formation_energy_eV_per_formula_unit": {"HSE06": -1.55, "r²SCAN+rVV10": -1.06, "rev-vdW-DF2": -0.88}}, "formation_energy_when_neutral_eV": {"caution": "Some of these results are doubtful; see the notes after them.", "from graphite, O₂ gas and solid Se (P3_121)": {"HSE06": 0.73, "r²SCAN+rVV10": 0.37, "rev-vdW-DF2": 0.24, "r²SCAN+rVV10 in the large cell": 0.48, "r²SCAN+rVV10 in VASP": 0.37}, "on the two limits": "They are lower bounds, since a guest's own compounds with the host's elements may form first, which can raise them by several eV.", "Pt-rich, with C from graphite and O from O₂ gas": {"HSE06": -0.05, "r²SCAN+rVV10": -0.16, "rev-vdW-DF2": -0.2}, "Se-rich, with C from graphite and O from O₂ gas": {"HSE06": 0.73, "r²SCAN+rVV10": 0.37, "rev-vdW-DF2": 0.24}, "notes_on_the_results": {"caution": ["The defect overlaps its images, so this value depends on the cell's size. In r²SCAN+rVV10 it moves by +0.15 eV from Γ to the zone's boundary."]}}, "charge_with_the_Fermi_level_at_mid_gap": {"HSE06": "0", "screened hybrid": "0", "r²SCAN+rVV10": "0", "rev-vdW-DF2": "0"}, "charges_stable_within_the_gap": {"HSE06": [1, 0, -1], "screened hybrid": [1, 0, -1]}, "charge_transition_levels": [{"transition": "(+2/+1)", "from_the_vacuum_eV": {"HSE06": -6.49, "screened hybrid": -6.63, "r²SCAN+rVV10": -6.66, "rev-vdW-DF2": -6.61, "r²SCAN+rVV10 with spin–orbit coupling": -6.66, "r²SCAN+rVV10 in the large cell": -6.67, "r²SCAN+rVV10 in VASP": -6.67}, "above_the_valence_band_eV": {"HSE06": -0.36, "screened hybrid": -0.18, "r²SCAN+rVV10": -0.71, "rev-vdW-DF2": -0.74, "r²SCAN+rVV10 with spin–orbit coupling": -0.91, "r²SCAN+rVV10 in the large cell": -0.72}, "below_the_conduction_band_eV": {"HSE06": 2.34, "screened hybrid": 2.66, "r²SCAN+rVV10": 2.28, "rev-vdW-DF2": 2.05, "r²SCAN+rVV10 with spin–orbit coupling": 2.31, "r²SCAN+rVV10 in the large cell": 2.29}}, {"transition": "(+1/0)", "from_the_vacuum_eV": {"HSE06": -5.91, "screened hybrid": -5.95, "r²SCAN+rVV10": -5.9, "rev-vdW-DF2": -5.84, "r²SCAN+rVV10 with spin–orbit coupling": -5.88, "r²SCAN+rVV10 in the large cell": -5.88, "r²SCAN+rVV10 in VASP": -5.9}, "above_the_valence_band_eV": {"HSE06": 0.22, "screened hybrid": 0.5, "r²SCAN+rVV10": 0.05, "rev-vdW-DF2": 0.03, "r²SCAN+rVV10 with spin–orbit coupling": -0.13, "r²SCAN+rVV10 in the large cell": 0.07}, "below_the_conduction_band_eV": {"HSE06": 1.76, "screened hybrid": 1.98, "r²SCAN+rVV10": 1.52, "rev-vdW-DF2": 1.28, "r²SCAN+rVV10 with spin–orbit coupling": 1.52, "r²SCAN+rVV10 in the large cell": 1.5}}, {"transition": "(0/-1)", "from_the_vacuum_eV": {"HSE06": -4.84, "screened hybrid": -4.82, "r²SCAN+rVV10": -4.78, "rev-vdW-DF2": -4.81, "r²SCAN+rVV10 with spin–orbit coupling": -4.76, "r²SCAN+rVV10 in the large cell": -4.77, "r²SCAN+rVV10 in VASP": -4.79}, "above_the_valence_band_eV": {"HSE06": 1.3, "screened hybrid": 1.62, "r²SCAN+rVV10": 1.17, "rev-vdW-DF2": 1.05, "r²SCAN+rVV10 with spin–orbit coupling": 0.99, "r²SCAN+rVV10 in the large cell": 1.18}, "below_the_conduction_band_eV": {"HSE06": 0.68, "screened hybrid": 0.86, "r²SCAN+rVV10": 0.4, "rev-vdW-DF2": 0.26, "r²SCAN+rVV10 with spin–orbit coupling": 0.41, "r²SCAN+rVV10 in the large cell": 0.39}}], "agreement_of_the_methods": "HSE06, r²SCAN+rVV10 and rev-vdW-DF2 agree on the sign of the formation energy from the elements, and span 0.49 eV, or 67% of the largest. HSE06, screened hybrid, r²SCAN+rVV10 and rev-vdW-DF2 agree on its charge at mid-gap. From the vacuum, the 4 functionals' (+2/+1) levels span 0.17 eV, or 9% of HSE06's gap. From the vacuum, the 4 functionals' (+1/0) levels span 0.11 eV, or 6% of HSE06's gap. From the vacuum, the 4 functionals' (0/-1) levels span 0.06 eV, or 3% of HSE06's gap.", "states": [{"charge": 2, "method": "HSE06", "net_spin_μB": 0, "structure": "One C lies 0.44 Å outwards and 0.84 Å sideways from a site of Se, with 1 O at 1.13 Å and 1 Pt at 1.95 Å. From it, that site's other neighbours are 2 Pt at 3.26 Å. One O lies 1.44 Å outwards and 0.32 Å sideways from a site of Se, with 1 C at 1.13 Å.", "Bader_charges_e": ["C +1.15", "O -1.13"], "one_electron_levels_in_the_gap_eV": {"HSE06": ["0.84: empty, 60% on Se, 36% on Pt", "1.31: empty, 57% on Se, 41% on Pt", "1.84: empty, 64% on Se, 36% on Pt"], "r²SCAN+rVV10 with spin–orbit coupling": ["0.27 (×2): empty", "0.71 (×2): empty", "1.18 (×2): empty", "1.36 (×2): empty"]}, "charge_correction_eV": 2.91, "nearest_atoms": ["C -0.23 0.13 1.81", "O 0.23 -0.13 2.81", "Pt -1.32 0.76 0.33", "Pt 0.49 -2.45 -0.04", "Pt 2.37 0.80 -0.04", "Se -1.36 3.02 1.46", "Se -3.29 -0.33 1.46", "Se 0.43 1.82 -1.18", "Se -1.36 -1.29 -1.18", "Se 2.32 -1.34 -1.32", "Se 2.32 -3.46 1.28", "Se 4.16 -0.28 1.28", "Se 2.36 2.87 1.33", "Se -1.31 -3.48 1.33"]}, {"charge": 1, "method": "HSE06", "net_spin_μB": 1, "structure": "One C lies 0.09 Å inwards and 0.53 Å sideways from a site of Se, with 1 O at 1.16 Å and 2 Pt at 2.16 Å. From it, that site's other neighbours are 1 Pt at 3.01 Å. One O lies 1.02 Å outwards and 0.20 Å sideways from a site of Se, with 1 C at 1.16 Å.", "largest_moments_μB": ["Se 0.23", "Se 0.23", "O 0.16", "C 0.08"], "Bader_charges_e": ["C +0.96", "O -1.13"], "one_electron_levels_in_the_gap_eV": {"HSE06": ["1.19: up, empty, 56% on Se, 40% on Pt", "0.86: down, empty, 57% on Se, 22% on Pt, 11% on C, 11% on O", "1.20: down, empty, 56% on Se, 40% on Pt"], "r²SCAN+rVV10 with spin–orbit coupling": ["0.27: empty", "0.62: empty", "0.65: empty"]}, "charge_correction_eV": 0.7, "nearest_atoms": ["C -0.14 -0.08 1.19", "O 0.14 0.08 2.30", "Pt 0.25 -1.85 0.02", "Pt -1.48 1.14 0.02", "Pt 2.22 1.28 -0.09", "Se -1.59 -0.92 -1.39", "Se -1.56 -3.01 1.28", "Se -3.39 0.15 1.28", "Se 2.14 -0.86 -1.32", "Se 0.32 2.28 -1.32", "Se -1.49 3.30 1.32", "Se 2.11 -2.94 1.32", "Se 3.98 0.21 1.28", "Se 2.17 3.34 1.28"], "next_states_found": [{"higher_by_eV": {"HSE06": 0.01}, "net_spin_μB": 1, "structure": "One C lies 0.38 Å outwards and 0.83 Å sideways from a site of Se, with 1 O at 1.13 Å and 1 Pt at 1.95 Å. From it, that site's other neighbours are 2 Pt at 3.21 Å. One O lies 1.39 Å outwards and 0.30 Å sideways from a site of Se, with 1 C at 1.13 Å."}]}, {"charge": 0, "method": "HSE06", "net_spin_μB": 0, "structure": "One C lies 0.47 Å inwards and 0.38 Å sideways from a site of Se, with 1 O at 1.21 Å and 2 Pt at 2.06 Å. From it, that site's other neighbours are 1 Pt at 2.71 Å. One O lies 0.32 Å outwards and 0.52 Å sideways from a site of Se, with 1 C at 1.21 Å and 1 Pt at 2.30 Å.", "Bader_charges_e": ["C +0.85", "O -1.19"], "one_electron_levels_in_the_gap_eV": {"HSE06": ["0.22: filled, 68% on Se, 15% on Pt, 9% on C, 8% on O", "1.74: empty, 53% on Se, 39% on Pt, 5% on C"], "r²SCAN+rVV10 with spin–orbit coupling": ["0.11 (×2): filled", "1.09 (×2): empty"]}, "nearest_atoms": ["C -0.39 -0.23 0.80", "O 0.39 0.23 1.60", "Pt -0.15 -2.08 -0.09", "Pt -1.87 0.91 -0.09", "Pt 1.86 1.08 0.04", "Se -2.00 -1.15 -1.48", "Se 1.79 -1.04 -1.30", "Se 0.00 2.07 -1.30", "Se 3.67 -0.02 1.34", "Se 1.81 3.19 1.34", "Se -1.95 -3.21 1.21", "Se -3.75 -0.08 1.21", "Se 1.69 -3.15 1.28", "Se -1.88 3.04 1.28"], "next_states_found": [{"higher_by_eV": {"HSE06": 0.27}, "net_spin_μB": 2, "structure": "One C lies 0.10 Å inwards and 0.53 Å sideways from a site of Se, with 1 O at 1.16 Å and 2 Pt at 2.16 Å. From it, that site's other neighbours are 1 Pt at 3.02 Å. One O lies 1.02 Å outwards and 0.23 Å sideways from a site of Se, with 1 C at 1.16 Å."}]}, {"charge": -1, "method": "HSE06", "net_spin_μB": 1, "structure": "One C lies 0.19 Å inwards and 0.56 Å sideways from a site of Se, with 1 O at 1.17 Å and 2 Pt at 2.10 Å. From it, that site's other neighbours are 1 Pt at 3.02 Å. One O lies 0.92 Å outwards and 0.20 Å sideways from a site of Se, with 1 C at 1.17 Å.", "largest_moments_μB": ["Se 0.38", "Pt 0.38"], "Bader_charges_e": ["C +0.95", "O -1.19"], "one_electron_levels_in_the_gap_eV": {"HSE06": ["0.50 (×2): up, filled, 63% on Se, 26% on Pt, 6% on C, 6% on O", "0.50: down, filled, 62% on Se, 19% on Pt, 10% on O, 9% on C", "1.85: down, empty, 56% on Se, 42% on Pt"], "r²SCAN+rVV10 with spin–orbit coupling": ["0.31: filled", "0.35: filled", "0.53: filled", "1.24: empty"]}, "charge_correction_eV": 0.77, "nearest_atoms": ["C -0.16 -0.09 1.07", "O 0.16 0.09 2.19", "Pt 0.24 -1.85 0.00", "Pt -1.48 1.13 -0.01", "Pt 2.25 1.30 -0.11", "Se -1.59 -0.92 -1.40", "Se -1.57 -3.00 1.26", "Se -3.39 0.14 1.26", "Se 2.12 -0.84 -1.30", "Se 0.33 2.26 -1.30", "Se -1.47 3.28 1.29", "Se 2.11 -2.92 1.29", "Se 2.22 3.36 1.23", "Se 4.02 0.24 1.23"]}], "lowest_neutral_shapes_of_the_search": [{"method": "r²SCAN+rVV10, roughly, in the small cell", "above_the_lowest_eV": 0.0, "net_spin_μB": 0, "structure": "One C lies 0.47 Å inwards and 0.37 Å sideways from a site of Se, with 1 O at 1.21 Å and 2 Pt at 2.06 Å. From it, that site's other neighbours are 1 Pt at 2.71 Å. One O lies 0.32 Å outwards and 0.54 Å sideways from a site of Se, with 1 C at 1.21 Å and 1 Pt at 2.31 Å."}, {"method": "r²SCAN+rVV10, roughly, in the small cell", "above_the_lowest_eV": 0.06, "net_spin_μB": 0, "structure": "One C lies 0.25 Å inwards and 0.46 Å sideways from a site of Se, with 1 O at 1.18 Å and 2 Pt at 2.10 Å. From it, that site's other neighbours are 1 Pt at 2.88 Å. One O lies 0.83 Å outwards from a site of Se, with 1 C at 1.18 Å."}, {"method": "r²SCAN+rVV10, roughly, in the small cell", "above_the_lowest_eV": 0.3, "net_spin_μB": 2, "structure": "One C lies 0.14 Å inwards and 0.52 Å sideways from a site of Se, with 1 O at 1.17 Å and 2 Pt at 2.14 and 2.16 Å. From it, that site's other neighbours are 1 Pt at 2.95 Å. One O lies 1.00 Å outwards and 0.25 Å sideways from a site of Se, with 1 C at 1.17 Å."}], "run_times": ["r²SCAN+rVV10 single point in our DFT code (36 atoms): 16 s on 4 vCPUs (AMD EPYC).", "r²SCAN+rVV10 rough relaxations of the search, up to eight in turn, in our DFT code, 19 runs (37 atoms): 32 to 842 s each on 4 vCPUs (AMD EPYC 9755).", "relaxations with a learned potential, and not DFT (37 atoms): 6 s on one shared H100.", "relaxations with the learned potential PET-MAD, and not DFT (37 atoms): 126 s on 16 vCPUs (AMD EPYC).", "r²SCAN+rVV10 single point in our DFT code, 7 runs (75 to 76 atoms): 33 to 197 s each on 16 vCPUs (AMD EPYC, AMD EPYC 9755, Intel Xeon 6975P-C, Intel Xeon Platinum 8488C).", "r²SCAN+rVV10 relaxation in our DFT code, 12 runs (76 atoms): 96 to 227 s each on 16 vCPUs (AMD EPYC 9755, Intel Xeon 6975P-C).", "HSE06 single point in our DFT code (75 atoms): 195 s on 16 vCPUs (AMD EPYC).", "HSE06 relaxation in our DFT code, 18 runs (76 atoms): 14 to 29 s each on one H100.", "HSE06 search for a lower electronic state in our DFT code, 6 runs (76 atoms): 37 to 55 s each on one H100.", "r²SCAN+rVV10 search for a lower electronic state in our DFT code, 6 runs (76 atoms): 243 to 362 s each on 16 vCPUs (AMD EPYC 9755, Intel Xeon 6975P-C).", "screened hybrid single point in our DFT code (75 atoms): 23 s on one H200.", "screened hybrid single point with a search for a lower electronic state in our DFT code, 5 runs (76 atoms): 39 to 92 s each on one H100.", "rev-vdW-DF2 single point in our DFT code (75 atoms): 33 s on 16 vCPUs (AMD EPYC).", "rev-vdW-DF2 relaxation with a search for a lower electronic state in our DFT code, 5 runs (76 atoms): 114 to 344 s each on 16 vCPUs (AMD EPYC 9755, Intel Xeon 6975P-C).", "r²SCAN+rVV10 spin–orbit single point in our DFT code (75 atoms): 12 s on one H100.", "r²SCAN+rVV10 spin–orbit single point with a search for a lower electronic state in our DFT code, 5 runs (76 atoms): 19 to 35 s each on one H100.", "r²SCAN+rVV10 single point in our DFT code (192 atoms): 16 s on one H200.", "r²SCAN+rVV10 relaxation in our DFT code, 5 runs (193 atoms): 23 to 57 s each on one H100."]}